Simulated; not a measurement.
{"formula": "TiV5", "space_group": "C2/m", "property": "magnetic ground state among collinear orders", "method": {"name": "r²SCAN", "program": "dft", "known_error": "On metals of V to Ni other than oxides and halides in our tests, it told rightly whether a magnet has a net moment or is an antiferromagnet in 82 of 96, made strong magnets' net moments 14% too large on average, and gave moments to 13 of 22 that have no magnetic order. Its competing phases and elements may have used any of our builds. Put on one zero, their energies agreed within 0.13 meV per atom in nine of ten, but about one magnetic run in fifty ended in another state."}, "notes": ["The moments are spins alone, and a site's is that within a sphere whose radius is about 0.4 of its atom's shortest bond.", "A label such as V1 counts that element's sites, in the structure's order.", "Plain r²SCAN's moments in the antiferromagnetic metals that we tested were about right where the measured ones are large, but 1 to 2 μB too high where those are about 2 μB or less. Plain r²SCAN also gives moments, small or large, to many metals that have no magnetic order.", "r²SCAN's large moments on V made several metals' volumes over 5% too large in our tests."], "caution": "Some of these results are doubtful; see the notes after them.", "values": {"magnetic_order": "antiferromagnetic", "kind_of_order_is_decided_in_this_method": true, "net_moment_μB_per_formula_unit": 0.0, "site_moments_μB": {"V1": [1.57, -1.57], "V2": [1.41, -1.41], "V3": [0.84, -0.84]}, "list_of_orders": [{"order": "the ground state's order (spins opposed in all of the V2–V2 pairs at 2.60 Å, none of the V3–V3 pairs at 2.61 Å and all of the V1–V3 pairs at 2.64 Å)", "energy_meV_per_magnetic_atom": -46}, {"order": "spins opposed in all of the V2–V2 pairs at 2.60 Å, all of the V3–V3 pairs at 2.61 Å and none of the V1–V3 pairs at 2.64 Å", "energy_meV_per_magnetic_atom": -9.6}, {"order": "spins opposed in none of the V2–V2 pairs at 2.60 Å, none of the V3–V3 pairs at 2.61 Å and all of the V1–V3 pairs at 2.64 Å (0.6 to 1.5 μB on V)", "energy_meV_per_magnetic_atom": 0}]}, "structure": {"cell": {"a": 9.353, "b": 4.263, "c": 5.334, "beta": 125.56}, "sites": [["Ti", "2a", 0, 0, 0], ["V", "2c", 0, 0, 0.5], ["V", "4i", 0.3332, 0, 0.6575], ["V", "4i", 0.3332, 0, 0.16]], "relaxed_in": "r²SCAN", "starting_structure": "a calculated one from the Alexandria database"}, "ground_state": {"method": "r²SCAN", "program": "dft", "energy_above_hull_meV_per_atom": 11}, "notes_on_the_results": {"notes": ["By their coarse meshes of k-points, the list's energies can be several meV off.", "Spins are opposed in all of the V2–V2 pairs at 2.60 Å and in none of the V3–V3 pairs at 2.61 Å.", "This is the lowest state found from 36 collinear starts. The list's distances and energies, per V, are from rougher runs with fewer k-points, on one structure close to the final one. With the two compared states relaxed and with the full k-points, this state lies 26 meV per V below the state that parallel spins led to. Some spins of a parallel start turned over by themselves, so there is no relaxed parallel state to compare with."]}}